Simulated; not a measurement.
{"formula": "Sr2CoGa3", "space_group": "P6_3/mmc", "property": "electric field gradients and quadrupole couplings", "method": {"name": "r²SCAN", "program": "dft", "known_error": "In our tests on 74 crystals, none a known magnet or with a U, 83 quadrupole couplings lay typically 10% from the measured ones, but small ones can be far off, and in four salts with nearly degenerate d orbitals Fe's Mössbauer splittings were mostly 1.6 to 3 times too large."}, "notes": ["The gradients are for atoms at rest. Vzz is the tensor's principal value of largest size. A coupling is the size of eQVzz/h, for the isotope's tabulated quadrupole moment Q (Stone, IAEA, INDC(NDS)-0833, 2021).", "The gradients are those of the magnetic state, whose order, uneven filling of the orbitals or slight distortion can give a site a gradient or an asymmetry that the structure's symmetry forbids. Where it makes a site's atoms differ, the largest is given. An NQR line leaves out the hyperfine field of that order, which would split it.", "The remaining notes are on the crystal's structure and ground state.", "r²SCAN puts the magnetic metals Cr, Fe and Co too low in energy beside many of their compounds, so one that has been made can seem unstable, most of all where that element is among its competing phases.", "r²SCAN can give a metal moments that are too large, or that the real one lacks, and can choose the wrong order."], "caution": "Some of these results are doubtful; see the notes after them.", "structure": {"cell": {"a": 5.957, "c": 8.499}, "sites": [["Sr", "4f", "1/3", "2/3", 0.05], ["Co", "2a", 0, 0, 0], ["Ga", "6h", 0.8521, 0.7042, 0.25]], "relaxed_in": "r²SCAN", "starting_structure": "a calculated one from the Alexandria database"}, "values": {"sites": {"Sr": {"Vzz_1e21_V_per_m2": 4.21, "asymmetry": 0.01, "isotope": "87Sr", "quadrupole_coupling_size_MHz": 31.1, "highest_NQR_line_MHz": 5.18}, "Co": {"Vzz_1e21_V_per_m2": -3.46, "asymmetry": 0.11, "isotope": "59Co", "quadrupole_coupling_size_MHz": 35.2, "highest_NQR_line_MHz": 7.52}, "Ga": {"Vzz_1e21_V_per_m2": -7.07, "asymmetry": 0.04, "Vzz_axis": "along c", "isotope": "69Ga", "quadrupole_coupling_size_MHz": 29.2, "highest_NQR_line_MHz": 14.6}}}, "ground_state": {"method": "r²SCAN", "program": "dft", "energy_above_hull_meV_per_atom": 176, "magnetic_order": "antiferromagnetic"}, "notes_on_the_results": {"notes": ["By Löwdin's projections, Ga's p orbital along the axis of Vzz holds 0.90 electrons, and the two across it 0.69 each on average. These counts move charge from anions to cations, so they compare only between sites with like neighbours, and to about 0.03 electron. In our tests such counts followed large changes of a gradient, but not always those of about 10%.", "At Sr and Co, a coarser mesh of k-points may change the gradient by up to a quarter, or by 0.04 × 10²¹ V/m² where it is small."]}, "run_times": {"this_property": ["r²SCAN single point with electric field gradients, 2 runs (24 atoms, spin-polarised): 2.2 min (168 k-points) and 3.8 min (360 k-points) on 16 vCPUs (Intel Xeon).", "r²SCAN single point (24 atoms, 300 k-points, spin-polarised): 6.4 min on 16 vCPUs (Intel Xeon).", "Together these used 3.3 vCPU-hours."]}}